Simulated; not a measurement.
{"formula": "SrIn7", "space_group": "Fm-3m", "property": "plasma frequency and Fermi velocity", "method": {"name": "r²SCAN", "program": "The DFT code and BoltzTraP2 26.3.1", "known_error": "In our tests on 28 metals, its plasma frequencies missed the measured ones by 13% in the median and were mostly too high, most of all in the magnets Fe and FeSn, at 1.7 and 2.6 times the measured."}, "notes": ["BoltzTraP2 interpolated the bands from 1540 irreducible k-points. The sums over the Fermi surface are at 300 K, without spin–orbit coupling. The plasma frequency is Drude's, unscreened. All electrons are taken to have one mean free path λ, which isn't calculated. Correlations that make electrons heavier are left out."], "structure": {"cell": {"a": 9.571}, "sites": [["Sr", "4a", 0, 0, 0], ["In", "4b", 0.5, 0.5, 0.5], ["In", "24d", 0, 0.25, 0.25]], "relaxed_in": "r²SCAN", "starting_structure": "a calculated one from the Alexandria database"}, "values": {"plasma_frequency_eV": 6.93, "rms_fermi_velocity_1e5_m_per_s": 10.4, "resistivity_times_mean_free_path_1e-16_ohm_m2": 11.4}, "ground_state": {"method": "r²SCAN", "program": "dft", "energy_above_hull_meV_per_atom": 87, "magnetic_order": "none"}, "notes_on_the_results": {"notes": ["On their own k-mesh, these sums have 0.47 states per eV and atom at the Fermi level."]}, "run_times": {"this_property": ["r²SCAN single point with band energies, 3 runs (8 atoms, 6×6×6 k-mesh): from 9 s (bands at 20 k-points) to 18 s (bands at 104 k-points) on 4 vCPUs (AMD EPYC), summing to 39 s.", "r²SCAN single point with band energies, 8 runs (8 atoms, 6×6×6 k-mesh): from 7 s (bands at 220 k-points) to 30 s (bands at 1,540 k-points) on 16 vCPUs (AMD EPYC), summing to 2.3 min.", "BoltzTraP2, band interpolation and Boltzmann transport, 6 runs (8 atoms, 5 bands): from 10 s (20 irreducible k-points) to 47 s (1,540 irreducible k-points) on 4 vCPUs (AMD EPYC), summing to 1.7 min.", "Together these used 46 vCPU-minutes."]}}